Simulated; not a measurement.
{"material": "amorphous In₈₆Zn₈Al₆ oxide", "family": "amorphous oxide semiconductors", "design": {"base": "In", "second": "Zn", "second_percent": 8, "third": "Al", "third_percent": 6, "fourth": null, "fourth_percent": 0}, "nominal_atomic_percent": {"Al": 2.44, "In": 34.96, "O": 59.35, "Zn": 3.25}, "method": "One cell of this glass, which learned potentials quenched from the melt and DFT then relaxed. One cell's values scatter about the glass's. Springs kept the hot anions from pairing. So fast a quench leaves more disorder than a real glass has, and the composition may really crystallise or unmix. VASP then calculated the cells in r²SCAN+rVV10 at one k-point, without spin. A cell counts as relaxed if no force is over 0.15 eV/Å. A learned potential proposes how the ions follow a strain or a field, and directions in which it slides are pinned. That can leave one cell's modulus a fifth too high. The moduli are Voigt's averages, an upper bound. Neighbours are counted within 1.32 times the cation's usual distance to its three nearest anions, and their means are over the cations. The mean bond length averages each kind of bond's median. The formation energy is from the elements' crystals and molecules, whose runs had their own cutoff and k-meshes, with no correction. The electrons' responses are plain r²SCAN's. ε∞ is from our DFT code, by perturbation theory on a 3×3×3 mesh, with the cells as VASP had relaxed them. The ions' part of κ is VASP's, with Born charges from a finite field at one k-point. The spectrum is VASP's, of independent electrons on a 3×3×3 mesh, with the empty bands raised by HSE06's shift. Tauc's line is fitted where α is 30,000 to 200,000 per cm, and no gap is given where it ends well below the cells' lowest transitions. The index is at 633 nm, from our DFT code's ε∞, with that spectrum's dispersion.", "check_against_measurements": {"summary": "Against measurements on dense films and bulk glasses of oxides and oxynitrides, this method's mean error, and its root-mean-square error in a change, were: density 1% low and 5% (45 cases); Young's modulus 18% low and 21% (29 cases); index 1% high and 3% (34 cases); dielectric constant κ 3% low and 37% (76 cases); Tauc gap 13% low and 23% (31 cases, and 1 with no value). Over amorphous materials of all sorts, they were 1% high and 2% for 50 bond lengths, and 1% high and 13% for 53 coordination numbers. No formation energy or thermal conductivity was compared. Those cases had ε∞ from VASP's finite field at one k-point, so the index and κ with our DFT code's ε∞ haven't been compared with measurements.", "properties": {"density": {"bar": "met", "least_change_taken_as_resolved": "12%"}, "Young's modulus": {"bar": "missed, with an error in a change of 21% (23% among films), against a bar of 11% and 64% for predicting no change", "least_change_taken_as_resolved": "26%"}, "refractive index": {"bar": "missed, with an error in a change of 4.1% among films, against a bar of 3.5% and 19% for predicting no change", "least_change_taken_as_resolved": "7%"}, "dielectric constant κ": {"bar": "missed, with an error in a change of 37% (45% among films), against a bar of 15% and 90% for predicting no change", "least_change_taken_as_resolved": "57%"}, "mean bond length": {"bar": "missed, with an error in a change of 2.7% among films, against a bar of 2% and 22% for predicting no change", "least_change_taken_as_resolved": "4%"}, "mean coordination number": {"bar": "missed, with an error in a change of 13% (15% among films), against a bar of 10% and 69% for predicting no change", "least_change_taken_as_resolved": "17%"}}}, "atoms_in_the_cell": {"Al": 2, "In": 36, "O": 60, "Zn": 3}, "density_g_per_cm3": 6.674, "youngs_modulus_gpa": 108.156, "mean_coordination": 5.463, "mean_bond_length_angstrom": 2.135, "formation_energy_ev_per_atom": -1.84, "static_dielectric_constant": 16.883, "refractive_index": 2.177, "bulk_modulus_gpa": 113.392, "shear_modulus_gpa": 40.326, "electronic_dielectric_constant": 4.436, "hse06_gap_between_levels_at_gamma_ev": 2.324, "failures": [], "structure_from_the_learned_potential": {"cubic_cell_side_angstrom": 10.994, "positions_angstrom": {"Al": [[9.372, 1.499, 2.823], [6.974, 0.982, 5.08]], "In": [[7.63, 4.123, 8.073], [10.669, 4.622, 2.125], [9.435, 7.842, 8.622], [2.127, 1.28, 5.816], [8.693, 2.047, 10.357], [2.62, 7.395, 8.96], [1.31, 4.281, 4.899], [9.213, 10.012, 0.494], [8.046, 0.156, 7.987], [5.759, 8.397, 8.968], [4.994, 3.62, 4.928], [8.572, 4.53, 4.468], [10.424, 2.872, 7.374], [2.225, 2.199, 10.546], [4.237, 10.228, 3.408], [7.952, 6.592, 0.186], [6.32, 2.389, 2.342], [0.003, 6.624, 6.146], [4.729, 10.022, 6.562], [5.988, 0.419, 10.994], [5.191, 4.853, 10.275], [9.448, 7.739, 3.039], [3.294, 10.301, 9.888], [1.123, 10.658, 2.407], [7.736, 7.943, 5.868], [2.406, 5.055, 1.168], [4.414, 7.848, 0.956], [0.235, 10.464, 8.44], [9.889, 10.343, 5.277], [4.058, 7.005, 5.915], [0.184, 4.801, 9.603], [2.82, 4.191, 7.746], [1.996, 7.444, 3.37], [0.535, 7.737, 0.223], [6.024, 6.208, 3.11], [5.205, 1.766, 8.059]], "O": [[5.408, 8.362, 2.888], [5.154, 5.669, 4.926], [9.082, 9.405, 7.197], [8.077, 8.616, 1.533], [9.023, 6.66, 6.946], [9.479, 3.654, 9.197], [1.698, 3.878, 2.907], [3.619, 0.738, 7.085], [4.559, 6.886, 9.978], [3.658, 3.766, 0.179], [3.736, 9.042, 8.226], [6.732, 4.111, 3.531], [0.462, 2.487, 5.649], [10.529, 5.386, 4.41], [2.145, 1.08, 1.289], [2.654, 9.19, 2.466], [7.234, 2.124, 8.617], [2.068, 6.333, 5.116], [3.385, 6.118, 7.582], [5.723, 0.128, 2.074], [2.417, 8.578, 10.77], [9.09, 5.994, 1.862], [8.694, 3.757, 6.393], [1.728, 6.04, 10.255], [10.779, 9.101, 1.727], [0.564, 4.92, 7.298], [6.035, 2.193, 5.98], [7.113, 5.238, 9.656], [9.515, 3.21, 3.041], [10.002, 6.53, 10.192], [7.646, 8.065, 9.669], [6.065, 6.131, 1.048], [3.05, 3.387, 5.804], [5.099, 9.49, 10.767], [8.416, 0.68, 5.992], [8.373, 9.215, 4.27], [3.357, 8.9, 5.288], [7.858, 6.59, 4.235], [2.585, 0.546, 3.93], [4.822, 3.805, 8.369], [1.466, 3.088, 8.817], [9.524, 1.064, 1.099], [4.296, 1.173, 9.978], [0.646, 3.805, 0.433], [0.104, 8.328, 4.655], [5.792, 10.637, 4.844], [0.845, 8.08, 7.68], [4.486, 2.664, 3.183], [0.731, 10.695, 6.401], [7.895, 10.988, 10.192], [6.826, 2.41, 0.384], [1.596, 0.362, 9.622], [3.581, 6.409, 2.262], [0.834, 6.471, 1.921], [6.043, 10.582, 8.111], [5.858, 8.054, 6.755], [9.91, 1.101, 8.517], [7.726, 1.274, 3.491], [10.437, 9.235, 9.935], [10.524, 0.396, 3.569]], "Zn": [[6.945, 9.613, 2.832], [1.59, 8.984, 6.063], [2.735, 2.213, 2.704]]}}, "structure_relaxed_by_dft": {"cubic_cell_side_angstrom": 10.996, "positions_angstrom": {"Al": [[9.377, 1.498, 2.825], [6.985, 0.976, 5.081]], "In": [[7.614, 4.135, 8.072], [10.667, 4.618, 2.125], [9.439, 7.841, 8.625], [2.127, 1.287, 5.817], [8.693, 2.055, 10.356], [2.624, 7.392, 8.967], [1.312, 4.289, 4.907], [9.213, 10.019, 0.496], [8.051, 0.158, 7.993], [5.763, 8.399, 8.976], [4.996, 3.62, 4.928], [8.572, 4.536, 4.465], [10.401, 2.862, 7.356], [2.227, 2.195, 10.549], [4.242, 10.223, 3.415], [7.953, 6.6, 0.191], [6.322, 2.384, 2.347], [0.001, 6.631, 6.151], [4.729, 10.023, 6.568], [5.985, 0.42, 0.003], [5.205, 4.855, 10.291], [9.452, 7.732, 3.038], [3.29, 10.303, 9.897], [1.129, 10.661, 2.412], [7.734, 7.95, 5.868], [2.403, 5.057, 1.161], [4.416, 7.859, 0.962], [0.237, 10.466, 8.442], [9.899, 10.34, 5.275], [4.054, 7.007, 5.916], [0.182, 4.796, 9.593], [2.839, 4.186, 7.754], [1.997, 7.445, 3.366], [0.532, 7.747, 0.226], [6.033, 6.212, 3.115], [5.21, 1.767, 8.059]], "O": [[5.413, 8.365, 2.894], [5.133, 5.67, 4.913], [9.078, 9.402, 7.194], [8.085, 8.604, 1.523], [9.019, 6.658, 6.949], [9.474, 3.659, 9.188], [1.697, 3.887, 2.91], [3.625, 0.743, 7.081], [4.561, 6.886, 9.983], [3.653, 3.769, 0.163], [3.728, 9.048, 8.227], [6.732, 4.108, 3.533], [0.46, 2.492, 5.641], [10.529, 5.403, 4.407], [2.153, 1.071, 1.284], [2.657, 9.189, 2.462], [7.238, 2.13, 8.62], [2.065, 6.342, 5.12], [3.388, 6.116, 7.584], [5.724, 0.126, 2.081], [2.416, 8.579, 10.778], [9.082, 5.981, 1.866], [8.68, 3.762, 6.389], [1.724, 6.036, 10.257], [10.778, 9.112, 1.733], [0.559, 4.914, 7.289], [6.039, 2.185, 5.975], [7.126, 5.241, 9.672], [9.516, 3.209, 3.05], [10.004, 6.53, 10.199], [7.651, 8.064, 9.667], [6.066, 6.133, 1.054], [3.055, 3.386, 5.807], [5.1, 9.493, 10.768], [8.433, 0.685, 5.997], [8.38, 9.218, 4.264], [3.364, 8.909, 5.279], [7.856, 6.594, 4.243], [2.584, 0.535, 3.935], [4.856, 3.819, 8.361], [1.478, 3.085, 8.816], [9.527, 1.07, 1.098], [4.296, 1.178, 9.975], [0.64, 3.797, 0.426], [0.1, 8.341, 4.664], [5.806, 10.63, 4.854], [0.842, 8.079, 7.684], [4.486, 2.653, 3.187], [0.734, 10.706, 6.405], [7.896, 10.995, 10.197], [6.827, 2.415, 0.384], [1.592, 0.362, 9.629], [3.574, 6.41, 2.256], [0.819, 6.48, 1.925], [6.048, 10.582, 8.113], [5.855, 8.043, 6.762], [9.918, 1.102, 8.52], [7.733, 1.263, 3.491], [10.434, 9.238, 9.938], [10.528, 0.394, 3.567]], "Zn": [[6.96, 9.622, 2.835], [1.597, 8.993, 6.062], [2.728, 2.215, 2.711]]}}, "run_times": ["r²SCAN response to a field in our DFT code, 4 runs (98 to 101 atoms): 28 to 33 s each on one H100."]}